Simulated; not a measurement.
{"material": "SnS₂ on CdI₂", "family": "stacked monolayers of unlike semiconductors", "design": {"first": "CdI2", "second": "SnS2"}, "what": "The band offsets of one monolayer on another. The barrier for an electron is the second sheet's conduction edge less the first's, and for a hole the first's valence edge less the second's. Where a sheet's two faces are of different elements, the one named last faces the other sheet. A polar sheet's free structure may be given either way up. No sheet's stability was tested. Structures are Cartesian, in Å.", "method": "Each free sheet is relaxed in r²SCAN+rVV10 within its structure type, after a rough relaxation in PBEsol. Its band edges against the vacuum are HSE06's, with r²SCAN's shift by spin–orbit coupling. A slightly strained common cell, relaxed in r²SCAN+rVV10, adds the dipole that joining makes. It stands for a twisted or incommensurate stack, on which the spacing and binding depend. The sheets' mixing of states and screening of each other are left out, as are excitons, and an alloy is one ordered cell. All is in VASP, without spin polarisation.", "check_against_measurements": {"summary": "No barrier for electrons was scored against a measurement in this family. Five between dichalcogenides of Mo, W or Pt were missed by 0.07 eV on average (Baranowski 2017, Li 2021, Catanzaro 2023, Zhao 2024, Zhang 2025). The one that was found for another sheet, from MoS₂ into BN, is converted from two measurements for holes that disagree (Xing 2020, Huberich 2026), and the calculation is 1.3 eV under their mean. The barrier for holes failed its check, mostly through doubtful measurements that it missed by up to 2.8 eV, as from WSe₂ into SnS₂ (Zribi 2019). It was 0.4 to 0.5 eV too small into BN from three dichalcogenides (Ulstrup 2019, Sushko 2020, Magorrian 2022), and 0.4 too large from MoSe₂ into PbI₂ (Xiao 2020). From WS₂ into GaS it is 0.97 eV, against 0.58 for stoichiometric GaS and 0.92 for a sulphur-poor film (Lu 2021). The least change below is a guess from those misses. No binding energy was checked.", "properties": {"barrier for electrons": {"bar": "unchecked", "least_change_taken_as_resolved": "0.6 eV"}}, "failed": {"barrier for holes": "an error in a change of 1.12 eV, against a bar of 0.35 and 1.07 for predicting no change, mostly through three doubtful measurements among nine"}}, "first": {"name": "CdI2", "formula": "CdI2", "structure_type": "octahedra, like CdI₂", "edges_against_the_facing_vacuum_eV": {"r2SCAN": {"valence": -6.634, "conduction": -3.728}, "HSE06": {"valence": -6.962, "conduction": -3.538}, "HSE06_with_spin_orbit_shift": {"valence": -6.631, "conduction": -3.515}}, "edges_in_this_cell's_zone": ["Γ", "M"], "gap_eV": 3.116, "least_direct_gap_eV": 3.469, "vacuum_rise_from_far_to_facing_side_eV": 0.0, "before_relaxing": {"symbols": ["I", "Cd", "I"], "cell": [[4.0469, 0.0, 0.0], [-2.02345, 3.504718, 0.0], [0.0, 0.0, 17.193598]], "positions": [[0.0, 2.336479, 7.0], [0.0, 0.0, 8.596799], [2.02345, 1.168239, 10.193598]]}, "relaxed": {"symbols": ["I", "Cd", "I"], "cell": [[4.252142, 0.0, 0.0], [-2.126071, 3.682463, 0.0], [0.0, 0.0, 17.452875]], "positions": [[-0.0, 2.454975, 7.0], [-0.0, 0.0, 8.726437], [2.126071, 1.227488, 10.452875]]}}, "second": {"name": "SnS2", "formula": "SnS2", "structure_type": "octahedra, like CdI₂", "edges_against_the_facing_vacuum_eV": {"r2SCAN": {"valence": -7.094, "conduction": -5.125}, "HSE06": {"valence": -7.396, "conduction": -4.936}, "HSE06_with_spin_orbit_shift": {"valence": -7.391, "conduction": -4.934}}, "edges_in_this_cell's_zone": ["0.28 Å⁻¹ from Γ", "M"], "gap_eV": 2.457, "least_direct_gap_eV": 2.74, "vacuum_rise_from_far_to_facing_side_eV": 0.0, "before_relaxing": {"symbols": ["S", "Sn", "S"], "cell": [[3.4892, 0.0, 0.0], [-1.7446, 3.021736, 0.0], [0.0, 0.0, 16.753491]], "positions": [[-0.0, 2.014491, 7.0], [0.0, 0.0, 8.376745], [1.7446, 1.007245, 9.753491]]}, "relaxed": {"symbols": ["S", "Sn", "S"], "cell": [[3.656027, 0.0, 0.0], [-1.828014, 3.166213, 0.0], [0.0, 0.0, 16.933342]], "positions": [[-0.0, 2.110808, 7.0], [-0.0, 0.0, 8.466671], [1.828014, 1.055404, 9.933342]]}}, "alignment": "type II, with electrons in SnS₂ and holes in CdI₂, 1.75 eV apart", "barriers_from_first_into_second_eV": {"electron": -1.368, "hole": 0.709}, "stack": {"principal_strains": [[-0.0036, -0.0036], [0.0036, 0.0036]], "spacing_A": 3.616, "rigid_binding_meV_per_A2": 10.52, "rise_of_second_sheet_by_the_dipole_eV": 0.051, "before_relaxing": {"symbols": ["I", "Cd", "I", "I", "Cd", "I", "I", "Cd", "I", "S", "Sn", "S", "S", "Sn", "S", "S", "Sn", "S", "S", "Sn", "S"], "cell": [[7.338539, 0.0, 0.0], [-3.66927, 6.35536, 0.0], [0.0, 0.0, 23.923217]], "positions": [[2.446179, 4.236907, 7.0], [-0.0, 4.236907, 8.726437], [1.22309, 2.118453, 10.452875], [2.446179, 0.0, 7.0], [0.0, 0.0, 8.726437], [-2.446179, 4.236907, 10.452875], [-1.22309, 2.118453, 7.0], [3.669269, 2.118453, 8.726437], [4.892359, 0.0, 10.452875], [0.309999, 2.288453, 16.923217], [-1.524635, 3.34768, 15.456546], [5.813903, 1.229226, 13.989875], [3.979268, 2.288453, 16.923217], [2.144634, 3.34768, 15.456546], [2.144634, 1.229226, 13.989875], [-1.524636, 5.466133, 16.923217], [0.31, 0.17, 15.456546], [3.979268, 4.406906, 13.989875], [2.144634, 5.466133, 16.923217], [3.979269, 0.17, 15.456546], [0.309999, 4.406906, 13.989875]]}, "relaxed": {"symbols": ["I", "Cd", "I", "I", "Cd", "I", "I", "Cd", "I", "S", "Sn", "S", "S", "Sn", "S", "S", "Sn", "S", "S", "Sn", "S"], "cell": [[7.338539, 0.0, 0.0], [-3.66927, 6.35536, 0.0], [0.0, 0.0, 24.002132]], "positions": [[2.446617, 4.236866, 7.000981], [-0.000513, 4.236564, 8.731896], [1.218654, 2.122424, 10.461219], [2.445883, 0.000817, 7.000622], [-0.000223, 0.000326, 8.730637], [-2.439288, 4.235552, 10.455609], [6.114886, 2.117461, 7.0], [3.669534, 2.118231, 8.729761], [4.890064, -0.002835, 10.463705], [0.311716, 2.288919, 17.001608], [-1.524055, 3.346834, 15.538453], [5.817677, 1.233941, 14.074209], [3.979958, 2.288734, 17.002132], [2.144252, 3.348072, 15.538974], [2.150557, 1.224341, 14.077604], [-1.524764, 5.465233, 17.001908], [0.3094, 0.169893, 15.539591], [3.972019, 4.408173, 14.082747], [2.143031, 5.468019, 17.001782], [3.978227, 0.169657, 15.537703], [0.30905, 4.405654, 14.06968]]}}, "run_times": ["r²SCAN+rVV10 relaxation of a free sheet in VASP, on 8×8 k-points (3 atoms): 350 s on 16 vCPUs (AMD EPYC).", "r²SCAN and HSE06 bands of a free sheet in VASP, on 12×12 k-points (3 atoms): 135 s on 16 vCPUs (AMD EPYC).", "r²SCAN bands of a free sheet with spin–orbit coupling in VASP, on 24×24 k-points (3 atoms): 272 s on 16 vCPUs (AMD EPYC).", "r²SCAN+rVV10 relaxation of a free sheet in VASP, on 9×9 k-points (3 atoms): 256 s on 16 vCPUs (AMD EPYC).", "r²SCAN and HSE06 bands of a free sheet in VASP, on 18×18 k-points (3 atoms): 174 s on 16 vCPUs (Intel Xeon).", "r²SCAN bands of a free sheet with spin–orbit coupling in VASP, on 36×36 k-points (3 atoms): 240 s on 16 vCPUs (Intel Xeon).", "r²SCAN+rVV10 search for the stack's spacing in VASP, on 3×3 k-points (21 atoms): 686 s on 16 vCPUs (Intel Xeon).", "r²SCAN+rVV10 relaxation of the stack in VASP, on 3×3 k-points (21 atoms): 412 s on 16 vCPUs (Intel Xeon).", "r²SCAN+rVV10 energy and dipole of the stack in VASP, on 3×3 k-points (21 atoms): 181 s on 16 vCPUs (Intel Xeon).", "r²SCAN+rVV10 energy and dipole of the stack's lower sheet in VASP, on 3×3 k-points (9 atoms): 236 s on 16 vCPUs (Intel Xeon).", "r²SCAN+rVV10 energy and dipole of the stack's upper sheet in VASP, on 3×3 k-points (12 atoms): 618 s on 16 vCPUs (AMD EPYC)."]}